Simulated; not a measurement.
{"formula": "C12H10ClN3O4", "space_group": "P-1", "property": "spin–orbit splittings at the band edges", "method": {"name": "r²SCAN with spin–orbit coupling", "program": "dft", "known_error": "In our tests on 11 semiconductors with no atom heavier than tellurium, r²SCAN's split-off energies were typically 5% under the measured ones (in Carrier and Wei, arXiv:cond-mat/0403409), while its gaps are usually too narrow, and its spin splittings have had only one test against measurement (Sakano et al., arXiv:1205.3005)."}, "notes": ["The bands, and so the gap, were made self-consistent with spin–orbit coupling, with no atom moved.", "The crystal has an inversion, which with time reversal keeps every level twofold, so no band's spins are split.", "Coordinates of k are in the reciprocal axes of the conventional cell.", "The remaining notes are on the crystal's structure and ground state.", "In a crystal of molecules, the gap in r²SCAN+rVV10 was typically 35 to 45% narrower than by G₀W₀ in our tests."], "values": {"r²SCAN_gap_without_the_coupling_eV": 2.22, "r²SCAN_gap_with_the_coupling_eV": 2.22, "valence_top_at": "zone-boundary point k = (0.5, 0, 0)", "conduction_bottom_at": "zone-boundary point k = (0.5, 0.5, 0)", "valence_spin_splitting_meV": 0, "valence_spin_splitting_coefficient_α_eV_Å": 0, "conduction_spin_splitting_meV": 0, "conduction_spin_splitting_coefficient_α_eV_Å": 0}, "structure": {"cell": {"a": 7.382, "b": 7.482, "c": 12.423, "alpha": 81.91, "beta": 87.57, "gamma": 59.63}, "sites": [["C", "2i", 0.086, 0.2224, 0.4662], ["C", "2i", 0.107, 0.209, 0.578], ["C", "2i", 0.1663, 0.1927, 0.0916], ["C", "2i", 0.2042, 0.2202, 0.9815], ["C", "2i", 0.181, 1.0084, 0.1418], ["C", "2i", 0.2261, 0.256, 0.4012], ["C", "2i", 0.2623, 0.2339, 0.6217], ["C", "2i", 0.2716, 0.2439, 0.7408], ["C", "2i", 0.2551, 0.0605, 0.9189], ["C", "2i", 0.2388, 0.8498, 0.0784], ["C", "2i", 0.2754, 0.8716, 0.9686], ["C", "2i", 0.3955, 0.2641, 0.5479], ["H", "2i", -0.0021, 0.8174, 0.3674], ["H", "2i", 0.0362, 0.7922, 0.57], ["H", "2i", 0.1236, 0.3201, 0.1378], ["H", "2i", 0.1931, 0.3647, 0.9445], ["H", "2i", 0.1483, 0.987, 0.2267], ["H", "2i", 0.2168, 0.2704, 0.3132], ["H", "2i", 0.2989, 0.6245, 0.7256], ["H", "2i", 0.2899, 0.9588, 0.7697], ["H", "2i", 0.3161, 0.7452, 0.9223], ["H", "2i", 0.4138, 0.7216, 0.6523], ["O", "2i", 0.2658, 0.3948, 0.7732], ["O", "2i", 0.1977, 0.6416, 0.2219], ["O", "2i", 0.2982, 0.7548, 0.7026], ["O", "2i", 0.3189, 0.5108, 0.0729], ["N", "2i", 0.2791, 0.0793, 0.8062], ["N", "2i", 0.2535, 0.654, 0.1277], ["N", "2i", 0.381, 0.2731, 0.4416], ["Cl", "2i", 0.4007, 0.7139, 0.4044]], "relaxed_in": "r²SCAN+rVV10", "starting_structure": "a measured one from the Crystallography Open Database"}, "ground_state": {"method": "r²SCAN+rVV10", "program": "dft", "energy_above_hull_meV_per_atom": 347, "magnetic_order": "none"}, "notes_on_the_results": {"notes": ["Without the coupling, neither edge is a threefold level that lies clear of the other bands, so no split-off energy is given.", "The remaining notes are on the crystal's structure and ground state.", "Its volume ends 8% smaller than in the measured structure from which it began. The calculation leaves out thermal and zero-point expansion."]}, "run_times": {"this_property": ["r²SCAN single point, 2 runs (60 atoms): 10 s (18 k-points) and 31 s (75 k-points) on 16 vCPUs (Intel Xeon).", "r²SCAN single point with band energies, 2 runs (60 atoms, 18 k-points): 26 s (bands at 51 k-points) and 35 s (bands at 90 k-points) on 16 vCPUs (Intel Xeon).", "r²SCAN+SOC single point with band energies (60 atoms, 18 k-points, with a search for the band edges over many further k-points): 66 s on 16 vCPUs (Intel Xeon).", "Together these used 45 vCPU-minutes."]}}